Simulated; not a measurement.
{"material": "amorphous Y₂O₃", "defect": "interstitial Ni", "method": "These results are calculated by density functional theory, in the hybrid HSE06 unless a key names another functional. The film is modelled by 6 periodic cells, with no surface, which were chosen from 12 for a low energy and a wide gap. First the learned potential PET-MAD-S 1.6 quenched them from the melt at about 600 K/ps, with springs to keep hot anions from pairing. r²SCAN then aged each by keeping whichever of over 100 local disturbances lowered it, and r²SCAN+rVV10 relaxed it to zero stress. Plain r²SCAN then relaxed its atoms once more. Each site is a random hollow of a cell. The film only relaxes about the defect, and isn't melted or annealed with it, so an impurity that was there during growth may be bonded otherwise. The search can move the defect by a bond or more, and to another place at each charge. Our plane-wave PAW DFT code relaxed each charge at fixed volume and spin, first in r²SCAN (500 eV) from distorted starts and from the neighbouring charges' structures, and then in HSE06 (450 eV) from the best of those, and at some sites also from the bond that two holes make in the cell with nothing added, at the k-point (¼, ¼, ¼), with Γ too for the band edges. Spin–orbit coupling and zero-point motion are left out. Charged cells have Kumagai and Oba's correction, and vertical levels that of Gake et al., both in our own code, with the film's dielectric constants from perturbation theory in r²SCAN, at Γ in one to three of its cells. A carrier that is trapped away from the defect gets a point charge of its own, even in a neutral cell. Where such a neutral has one pair and no spin, the defect's point charge is shifted by the dipole of the ions' moves. With a distant carrier the correction is rough, and can be off by more than the error stated below.", "known_error": "In our tests, mostly on vacancies, H and main-group guests in oxides and nitrides, a site's thermodynamic level in HSE06 moved by 0.05 eV in VASP at the same structures (root mean square), by 0.2 in a cell four times as large, and by 0.2 with 60% more starts, which moved a mean of six sites by 0.1. Most hardly moved, and a few by 1 eV or more. Those starts moved HSE06's vertical levels by 0.4 eV, and formation energies in both HSE06 and r²SCAN by 0.2, apart from two sites in Si₃N₄. Where we compared them, HSE06's gaps of such cells lay from about 1.5 eV under measured ones (SiO₂ and AlN) to about 1 over (Nb₂O₅), so whether a level near an edge is in a real film's gap isn't settled.", "check_against_measurements": "In HSE06, eleven vertical levels in amorphous oxides were 0.9 eV from measured absorption, photoemission and detrapping energies (root mean square), which misses our bar of 0.6, though an absorption also has the attraction that these leave out. The error in a change was 1.2 eV, against 2.1 for predicting none. HSE06's thermodynamic levels in two silicate glasses failed against redox potentials in melts: under 80% of pairs were in order, and changes were worse than predicting none. A melt compensates each charge and these cells don't, and the errors follow the defect's charge, by about 1 eV for each unit.", "definitions": "A level is the Fermi level at which two relaxed charges are equal in energy, whatever barrier lies between them. A vertical level keeps the atoms of its first charge, and has no attraction between electron and hole. Each method's edges are its own highest filled and lowest empty levels of the same cell with nothing added. They can be tail states, and they and the film's own traps can lie on the miscoordinated atoms that a fast quench leaves. U is the level at which a charge gains an electron less that at which it loses one. It is given only at sites where every carrier is on or beside the defect, and the spin on the Ni changes in both steps with no bond between anions made or broken, so its mean needn't be the difference of the mean levels. A carrier counts as spread if under about half of it lies in a sphere of 15 atoms' volume. So small a cell can't hold a shallow, hydrogen-like state. A state with no unpaired electron is spin-restricted. Some vertical levels' final states were also tried with two unpaired electrons, of parallel or opposed spins, and the lowest that is on or beside the defect counts. Each method has its own state of each charge, which is the lowest that it found before any correction, except that one with a spread carrier has to be 0.7 eV lower to count, and one with a carrier trapped elsewhere 0.5 eV. Charges that weren't tried can be lower, as the film itself can trap further carriers. A bond is any contact within 0.45 Å of the covalent radii's sum that no third atom bridges at over 80°. But two cations, or two anions, that have two N or O neighbours in common count as bonded only if they share a filled orbital near the gap. Formation energies have the Fermi level at the method's own valence edge, and exchange atoms with fcc Ni. They leave out what the glass itself gained, where undoing the defect shows a gain. If the Ni held all the change, its formal valence would be the charge. An atom's spin or share is that in its Voronoi cell. Where a state lists contacts between the film's cations, two that have an N or O neighbour in common appear only if they share a filled orbital near the gap. A real bond can be missing from that list.", "charges_tried": ["+4", "+3", "+2", "+1", "0"], "site": "6 of 6", "place_angstrom": [5.83, 10.77, 1.28], "the_host_cells_atoms_by_number_of_bonds_in_r2scan": {"O": {"3": 6, "4": 49, "5": 8}, "Y": {"5": 8, "6": 24, "7": 10}}, "structure_before_relaxing_made_from_the_r2scan_host": {"lattice_angstrom": [[11.605, -0.215, 0.183], [-0.215, 11.305, 0.391], [0.176, 0.379, 11.772]], "positions_angstrom": {"O1": [-0.41, 0.93, 12.12], "O2": [6.47, 3.55, 2.12], "O3": [4.42, 1.13, 8.62], "O4": [11.68, 0.71, 3.46], "O5": [8.88, 2.9, -0.3], "O6": [1.23, 11.81, 10.19], "O7": [3.0, 3.74, 3.3], "O8": [2.15, 9.4, 5.01], "O9": [9.16, 2.16, 5.66], "O10": [8.47, 10.74, 4.76], "O11": [7.64, 7.24, 1.96], "O12": [4.98, 7.55, 0.39], "O13": [8.04, 4.28, 8.83], "O14": [4.86, 3.92, 7.53], "O15": [8.66, 6.51, 5.47], "O16": [3.49, 5.86, 12.77], "O17": [0.85, 2.41, 6.83], "O18": [4.83, 4.09, 11.11], "O19": [11.3, 9.47, 8.98], "O20": [5.01, 6.1, 3.46], "O21": [5.11, 1.3, 1.24], "O22": [7.23, 9.46, 10.69], "O23": [4.6, -0.33, 10.94], "O24": [2.34, 4.78, 6.67], "O25": [6.36, 1.34, 4.34], "O26": [8.98, 1.95, 2.37], "O27": [11.36, -3.45, 5.2], "O28": [9.47, 0.13, 8.79], "O29": [1.27, 5.85, 9.19], "O30": [10.18, 9.02, 3.08], "O31": [7.47, 10.83, 1.96], "O32": [4.38, 6.94, 6.11], "O33": [2.37, 1.24, 0.44], "O34": [9.74, 6.92, 9.36], "O35": [5.02, 9.41, 8.68], "O36": [10.98, -0.19, 6.25], "O37": [11.0, 2.53, 9.35], "O38": [3.23, 0.76, 3.18], "O39": [2.44, 7.26, 3.02], "O40": [6.64, 6.77, 8.23], "O41": [6.85, 1.7, 10.5], "O42": [1.17, 6.44, 0.11], "O43": [11.4, 6.46, 3.01], "O44": [8.24, 9.14, 7.31], "O45": [4.02, 2.17, 5.59], "O46": [4.13, 6.34, 9.62], "O47": [10.5, 8.8, 11.59], "O48": [11.62, 3.65, 3.72], "O49": [10.12, 5.8, 12.34], "O50": [1.66, 9.56, 1.69], "O51": [8.98, 4.79, 3.36], "O52": [2.45, 3.23, 9.67], "O53": [2.2, -0.04, 7.03], "O54": [4.93, 9.97, 5.59], "O55": [4.92, 9.47, 2.63], "O56": [7.24, 1.13, 7.72], "O57": [1.97, 8.42, 8.15], "O58": [10.48, 4.89, 6.88], "O59": [6.31, 4.12, 5.04], "O60": [6.84, 8.33, 4.67], "O61": [0.95, 3.95, 12.55], "O62": [1.82, 8.77, -0.97], "O63": [6.85, 6.02, 11.0], "Y64": [6.01, 2.39, 6.48], "Y65": [12.11, 10.28, 11.99], "Y66": [0.63, 9.45, 6.77], "Y67": [9.24, 9.2, 9.6], "Y68": [9.89, -0.1, 2.38], "Y69": [11.25, 1.9, 5.21], "Y70": [2.97, 6.59, 7.81], "Y71": [7.95, 2.93, 3.99], "Y72": [4.27, 2.02, 10.8], "Y73": [4.12, 8.07, 4.18], "Y74": [10.21, 3.65, 1.7], "Y75": [6.04, 11.23, 9.72], "Y76": [6.54, 8.94, 1.12], "Y77": [1.57, 5.32, 2.31], "Y78": [12.02, 4.1, 8.07], "Y79": [7.13, 6.16, 3.88], "Y80": [2.92, 10.37, 9.27], "Y81": [4.12, 4.8, 5.22], "Y82": [8.73, 6.05, 7.61], "Y83": [3.48, 10.9, 1.71], "Y84": [4.79, 2.4, 3.14], "Y85": [0.05, 0.7, 8.11], "Y86": [0.46, 7.74, 9.99], "Y87": [3.21, 11.25, 5.59], "Y88": [0.73, 8.62, 3.51], "Y89": [3.0, 2.51, 7.56], "Y90": [2.8, 7.74, 0.74], "Y91": [7.24, 1.73, 0.84], "Y92": [6.44, 10.56, 4.01], "Y93": [8.85, 5.36, 10.76], "Y94": [1.61, 2.08, 2.36], "Y95": [0.57, 1.98, -0.86], "Y96": [9.12, 8.68, 5.16], "Y97": [5.59, 5.66, 12.82], "Y98": [9.82, 7.26, 1.63], "Y99": [5.84, 4.81, 9.26], "Y100": [2.65, 5.15, 10.88], "Y101": [10.55, 5.49, 4.78], "Y102": [6.04, 8.44, 6.84], "Y103": [8.75, 2.23, 9.43], "Y104": [8.59, 11.41, 6.92], "Y105": [5.78, 7.83, 10.08], "Ni106": [5.83, 10.77, 1.28]}}, "gap_in_hse06_ev": 5.1, "gap_in_r2scan_ev": 4.08, "levels": [{"charges": "+4/+3", "above_valence_edge_in_hse06_ev": null, "below_conduction_edge_in_hse06_ev": null, "above_valence_edge_in_r2scan_ev": 0.25, "notes_on_hse06": ["Here there is no value, as our model of point charges can't reliably place the carriers of charge +4."]}, {"charges": "+3/+2", "above_valence_edge_in_hse06_ev": 0.62, "below_conduction_edge_in_hse06_ev": 4.48, "above_valence_edge_in_r2scan_ev": 0.25}, {"charges": "+2/+1", "above_valence_edge_in_hse06_ev": 2.78, "below_conduction_edge_in_hse06_ev": 2.33, "above_valence_edge_in_r2scan_ev": 1.97}, {"charges": "+1/0", "above_valence_edge_in_hse06_ev": 3.8, "below_conduction_edge_in_hse06_ev": 1.3, "above_valence_edge_in_r2scan_ev": 2.51}, {"charges": "+4/+2", "above_valence_edge_in_hse06_ev": null, "below_conduction_edge_in_hse06_ev": null, "above_valence_edge_in_r2scan_ev": 0.25, "notes_on_hse06": ["Here there is no value, as our model of point charges can't reliably place the carriers of charge +4."]}], "vertical_levels": [{"from_charge": "+3", "to_charge": "+2", "above_valence_edge_in_hse06_ev": 2.08, "below_conduction_edge_in_hse06_ev": 3.02}, {"from_charge": "+2", "to_charge": "+1", "above_valence_edge_in_hse06_ev": 4.41, "below_conduction_edge_in_hse06_ev": 0.69}, {"from_charge": "+1", "to_charge": "+2", "above_valence_edge_in_hse06_ev": 1.48, "below_conduction_edge_in_hse06_ev": 3.63}, {"from_charge": "0", "to_charge": "+1", "above_valence_edge_in_hse06_ev": 2.21, "below_conduction_edge_in_hse06_ev": 2.9}], "u_by_charge_in_hse06_ev": {"+2": 2.16, "+1": 1.03}, "states_in_hse06": [{"charge": "+4", "unpaired_electrons": 2, "carriers": "some trapped elsewhere in the film", "lowest_of_the_charges_tried_at_fermi_levels": "unknown, as one charge has no reliable energy", "formation_energy_in_r2scan_ev": -2.89, "bonds_of_the_added_Ni": "O at 2.05, O at 2.06, O at 2.06, O at 2.08 Å", "new_bonds_between_anions": ["O7–O16 at 1.47 Å"], "atoms_with_most_spin": [{"atom": "Ni106", "spin": 1.74}], "trapped_pairs": [{"what": "two holes, in a new bond", "mainly_on": [{"atom": "O7", "from_the_added_atom_angstrom": 8.4, "bonds": "O at 1.47, Y at 2.34, Y at 2.41, Y at 2.43 Å"}, {"atom": "O16", "from_the_added_atom_angstrom": 7.4, "bonds": "O at 1.47, Y at 2.34, Y at 2.39, Y at 2.42, Y at 2.50 Å"}]}], "other_minima": [{"uncorrected_energy_over_this_in_hse06_ev": 1.09, "unpaired_electrons": 2}, {"uncorrected_energy_over_this_in_hse06_ev": 1.46, "unpaired_electrons": 4}, {"uncorrected_energy_over_this_in_hse06_ev": 1.63, "unpaired_electrons": 2, "carriers": "on or beside the defect"}], "unpaired_electrons_tried_in_either_method": [0, 2, 4], "starts": {"HSE06": 4, "r²SCAN": 32}, "largest_force_ev_per_angstrom": 0.048, "relaxed_positions_of_atoms_that_moved_over_0.15_angstrom": {"O1": [-0.82, 0.74, 11.81], "O7": [3.05, 3.84, 3.66], "O16": [3.6, 4.08, 14.01], "O18": [4.53, 3.81, 11.04], "O19": [11.17, 9.39, 8.8], "O21": [5.65, 0.82, 2.03], "O23": [4.5, -0.19, 10.98], "O25": [6.61, 1.27, 4.69], "O28": [9.58, 0.03, 9.22], "O31": [7.76, 10.63, 1.7], "O33": [2.1, 1.1, 0.45], "O41": [7.46, 1.14, 10.75], "O42": [2.79, 5.83, 0.71], "O44": [8.17, 9.28, 7.21], "O49": [10.27, 5.91, 12.2], "O52": [2.11, 3.18, 9.53], "O55": [4.82, 9.35, 2.49], "O56": [7.35, 1.12, 7.86], "O62": [1.74, 8.54, -0.9], "O63": [6.66, 5.81, 11.09], "Y64": [6.02, 2.31, 6.62], "Y67": [9.09, 9.15, 9.32], "Y72": [3.61, 1.83, 10.49], "Y74": [10.23, 3.8, 1.72], "Y76": [6.57, 8.79, 1.18], "Y77": [1.67, 5.35, 2.51], "Y80": [2.83, 10.2, 9.19], "Y81": [4.33, 4.92, 5.42], "Y82": [8.66, 5.91, 7.59], "Y83": [3.56, 11.04, 1.81], "Y84": [4.94, 2.37, 3.41], "Y86": [0.24, 7.85, 9.78], "Y89": [2.95, 2.58, 7.39], "Y90": [3.01, 7.97, 0.87], "Y95": [0.22, 2.0, -0.84], "Y97": [5.3, 5.51, 12.87], "Y100": [2.58, 5.01, 10.76], "Y104": [8.49, 11.51, 6.68], "Ni106": [8.63, 10.79, -0.18]}}, {"charge": "+3", "unpaired_electrons": 1, "carriers": "on or beside the defect", "lowest_of_the_charges_tried_at_fermi_levels": "unknown, as one charge has no reliable energy", "formation_energy_in_r2scan_ev": -2.64, "correction_included_in_hse06_ev": 1.25, "bonds_of_the_added_Ni": "O at 1.82, O at 1.83, O at 1.86, O at 1.92 Å", "atoms_with_most_spin": [{"atom": "Ni106", "spin": 0.97}], "other_minima": [{"uncorrected_energy_over_this_in_hse06_ev": 0.07, "unpaired_electrons": 1}, {"uncorrected_energy_over_this_in_hse06_ev": 0.13, "unpaired_electrons": 3, "carriers": "some trapped elsewhere in the film"}, {"uncorrected_energy_over_this_in_hse06_ev": 0.13, "unpaired_electrons": 1, "carriers": "some trapped elsewhere in the film"}, {"uncorrected_energy_over_this_in_hse06_ev": 0.42, "unpaired_electrons": 3}, {"uncorrected_energy_over_this_in_hse06_ev": 0.75, "unpaired_electrons": 1, "carriers": "some trapped elsewhere in the film"}, {"uncorrected_energy_over_this_in_hse06_ev": 2.64, "unpaired_electrons": 3, "carriers": "some trapped elsewhere in the film"}], "unpaired_electrons_tried_in_either_method": [1, 3], "starts": {"HSE06": 7, "r²SCAN": 36}, "largest_force_ev_per_angstrom": 0.034, "relaxed_positions_of_atoms_that_moved_over_0.15_angstrom": {"O1": [-0.73, 0.76, 11.83], "O2": [6.3, 3.57, 2.16], "O3": [4.46, 1.06, 8.47], "O6": [1.37, 11.86, 10.17], "O9": [9.24, 2.26, 5.57], "O10": [8.45, 10.74, 4.59], "O16": [3.5, 5.66, 12.69], "O18": [5.62, 3.02, 10.86], "O19": [11.27, 9.39, 8.86], "O21": [5.71, 0.81, 2.06], "O22": [7.27, 9.31, 10.66], "O23": [4.77, -0.15, 11.05], "O25": [6.59, 1.22, 4.82], "O26": [8.86, 1.96, 2.27], "O28": [9.74, 0.03, 9.49], "O31": [8.07, 10.42, 1.5], "O36": [10.79, -0.07, 6.31], "O41": [7.73, 0.9, 10.82], "O44": [8.19, 9.33, 7.28], "O46": [4.1, 6.12, 9.72], "O56": [7.43, 1.17, 7.93], "O59": [6.22, 3.98, 5.03], "O63": [6.67, 5.88, 11.11], "Y64": [5.99, 2.32, 6.67], "Y65": [12.28, 10.29, 11.99], "Y67": [9.19, 9.11, 9.39], "Y72": [3.88, 1.81, 10.51], "Y80": [2.93, 10.24, 9.1], "Y83": [3.62, 10.95, 1.81], "Y84": [4.87, 2.37, 3.44], "Y91": [7.04, 2.0, 0.72], "Y97": [5.55, 5.82, 13.09], "Y99": [5.82, 4.64, 9.37], "Y100": [2.37, 5.19, 10.92], "Y104": [8.42, 11.57, 6.63], "Ni106": [8.82, 10.87, -0.12]}}, {"charge": "+2", "unpaired_electrons": 2, "carriers": "on or beside the defect", "lowest_of_the_charges_tried_at_fermi_levels": "unknown, as one charge has no reliable energy", "formation_energy_in_r2scan_ev": -2.4, "correction_included_in_hse06_ev": 0.66, "bonds_of_the_added_Ni": "O at 1.94, O at 2.03, O at 2.03, Y at 3.05 Å", "atoms_with_most_spin": [{"atom": "Ni106", "spin": 1.73}], "unpaired_electrons_tried_in_either_method": [0, 2], "starts": {"HSE06": 1, "r²SCAN": 20}, "largest_force_ev_per_angstrom": 0.014, "relaxed_positions_of_atoms_that_moved_over_0.15_angstrom": {"O1": [-0.76, 0.78, 11.82], "O2": [6.31, 3.59, 2.15], "O4": [11.68, 0.84, 3.34], "O11": [7.59, 7.07, 1.96], "O16": [3.48, 5.69, 12.69], "O18": [5.56, 3.11, 10.89], "O21": [5.64, 0.84, 1.98], "O23": [4.69, -0.14, 11.01], "O25": [6.46, 1.29, 4.67], "O26": [8.84, 1.95, 2.29], "O31": [7.86, 10.39, 1.78], "O41": [7.71, 0.97, 10.8], "O46": [4.11, 6.16, 9.72], "O56": [7.32, 1.21, 7.89], "O63": [6.7, 5.91, 11.09], "Y67": [9.21, 9.13, 9.38], "Y72": [3.85, 1.85, 10.51], "Y76": [6.52, 8.78, 1.19], "Y80": [2.95, 10.27, 9.13], "Y83": [3.59, 10.97, 1.8], "Y84": [4.86, 2.38, 3.38], "Y91": [7.05, 1.99, 0.7], "Y97": [5.56, 5.81, 13.07], "Y99": [5.83, 4.66, 9.35], "Y100": [2.37, 5.21, 10.91], "Ni106": [8.72, 10.67, -0.03]}}, {"charge": "+1", "unpaired_electrons": 1, "carriers": "on or beside the defect", "lowest_of_the_charges_tried_at_fermi_levels": "unknown, as one charge has no reliable energy", "formation_energy_in_r2scan_ev": -0.43, "correction_included_in_hse06_ev": 0.23, "bonds_of_the_added_Ni": "O at 1.95, O at 1.95, O at 2.06, Y at 3.41 Å", "atoms_with_most_spin": [{"atom": "Ni106", "spin": 0.94}], "unpaired_electrons_tried_in_either_method": [1, 3], "starts": {"HSE06": 1, "r²SCAN": 18}, "largest_force_ev_per_angstrom": 0.019, "relaxed_positions_of_atoms_that_moved_over_0.15_angstrom": {"O1": [-0.59, 0.79, 11.97], "O2": [6.32, 3.6, 2.15], "O3": [4.41, 1.08, 8.47], "O16": [3.52, 5.67, 12.7], "O18": [5.56, 3.14, 10.88], "O21": [5.59, 0.87, 1.94], "O22": [7.22, 9.29, 10.63], "O23": [4.67, -0.17, 10.99], "O25": [6.44, 1.31, 4.62], "O31": [7.74, 10.49, 1.94], "O41": [7.61, 0.96, 10.75], "O46": [4.09, 6.12, 9.7], "O56": [7.28, 1.2, 7.87], "O63": [6.7, 5.9, 11.07], "Y72": [3.89, 1.85, 10.51], "Y80": [2.93, 10.26, 9.14], "Y84": [4.85, 2.38, 3.36], "Y91": [7.04, 1.98, 0.69], "Y92": [6.43, 10.66, 3.88], "Y97": [5.59, 5.83, 13.05], "Y99": [5.84, 4.66, 9.32], "Y100": [2.4, 5.19, 10.91], "Ni106": [8.78, 11.14, 0.28]}}, {"charge": "0", "unpaired_electrons": 0, "carriers": "on or beside the defect", "lowest_of_the_charges_tried_at_fermi_levels": "unknown, as one charge has no reliable energy", "formation_energy_in_r2scan_ev": 2.08, "bonds_of_the_added_Ni": "O at 1.88, O at 1.90, Y at 2.73, Y at 2.77 Å", "unpaired_electrons_tried_in_either_method": [0, 2], "starts": {"HSE06": 1, "r²SCAN": 19}, "largest_force_ev_per_angstrom": 0.019, "relaxed_positions_of_atoms_that_moved_over_0.15_angstrom": {"O1": [0.1, 1.13, 12.5], "O2": [6.4, 3.42, 2.05], "O4": [11.79, 0.61, 3.65], "O11": [7.62, 7.05, 1.97], "O21": [5.64, 0.76, 1.91], "O23": [4.62, -0.2, 10.88], "O25": [6.45, 1.28, 4.56], "O30": [10.26, 8.97, 3.22], "O31": [7.8, 10.66, 1.69], "O33": [2.69, 1.36, 0.43], "O47": [10.51, 8.94, 11.66], "O55": [4.98, 9.33, 2.55], "Y65": [12.23, 10.35, 12.1], "Y68": [10.04, -0.13, 2.5], "Y72": [4.23, 2.06, 10.56], "Y76": [6.59, 8.75, 1.1], "Y83": [3.64, 10.92, 1.68], "Y84": [4.83, 2.32, 3.27], "Y94": [1.57, 1.94, 2.27], "Ni106": [9.09, 9.77, 0.62]}}]}